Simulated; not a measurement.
{"formula": "CaAl2Te4", "space_group": "P4/nbm", "property": "dielectric response", "method": {"name": "r²SCAN perturbation theory for the field, and r²SCAN+rVV10 finite displacements for the vibrations, at 0 K", "program": "dft", "known_error": "In our tests against measurements, in r²SCAN, electronic permittivities of main-group and closed-shell compounds were typically 4% too high (65 crystals), and static ones under 20 were 4% off (85, mostly measured at room temperature)."}, "notes": ["The indices and the reflectance, at normal incidence, hold well below the gap and above the vibrations, and the polarisability is by Clausius and Mossotti's relation. A single permittivity is a mean over directions, and the single index and the reflectance follow from the mean electronic permittivity. The principal indices are listed lowest first, and the birefringence is their spread.", "Tensors have x along a and y in the plane of a and b, and a Born tensor is that of the atom at its site's listed position, with a row for each direction of the field. An element's sites are numbered in the structure's order.", "The listed frequencies are harmonic, at Γ and transverse, with each degenerate set given once. Stability away from Γ wasn't calculated.", "The values leave out spin–orbit coupling.", "The remaining notes are on the crystal's structure and ground state.", "The gap in r²SCAN+rVV10 is typically 20 to 30% too narrow, by our tests.", "With spin–orbit coupling a gap in r²SCAN+rVV10 is usually too narrow, so it needn't be nearer the real one than the gap without."], "values": {"static_permittivity": 12.3, "electronic_permittivity": 7.15, "ionic_permittivity": 5.18, "refractive_index": 2.67, "principal_refractive_indices": [2.58, 2.58, 2.852], "birefringence": 0.272, "reflectance_below_the_gap": 0.208, "electronic_polarisability_Å3_per_formula_unit": 35.1, "static_permittivity_tensor": [[12.1, 0, 0], [0, 12.1, 0], [0, 0, 12.8]], "electronic_permittivity_tensor": [[6.66, 0, 0], [0, 6.66, 0], [0, 0, 8.13]], "born_charges_e": [{"site": "Ca", "mean": 2.66, "tensor": [[3.05, 0, 0], [0, 3.05, 0], [0, 0, 1.86]]}, {"site": "Al1", "mean": 2.28, "tensor": [[2.09, 0, 0], [0, 2.09, 0], [0, 0, 2.65]]}, {"site": "Al2", "mean": 2.75, "tensor": [[2.17, 0, 0], [0, 2.17, 0], [0, 0, 3.93]]}, {"site": "Te", "mean": -1.92, "tensor": [[-1.83, 0.19, -0.23], [0.19, -1.83, 0.23], [-0.19, 0.19, -2.11]]}], "infrared_active_frequencies_cm-1": [73, 84, 93, 121, 123, 263, 289, 310, 373], "permittivity_that_each_adds": [0.17, 0.19, 0.51, 0.2, 2.61, 0.08, 0.86, 0.56, 0.0], "other_optical_frequencies_cm-1": [46, 57, 70, 71, 72, 80, 87, 89, 91, 118, 122, 123, 136, 150, 152, 264, 289, 337, 352], "highest_polar_longitudinal_frequency_cm-1": 373}, "structure": {"origin_choice": 2, "cell": {"a": 8.08, "c": 6.703}, "sites": [["Ca", "2a", 0.25, 0.25, 0], ["Al", "2c", 0.75, 0.25, 0], ["Al", "2d", 0.75, 0.25, 0.5], ["Te", "8m", 0.0725, 0.9275, 0.2474]], "relaxed_in": "r²SCAN+rVV10", "starting_structure": "a calculated one, made by putting other elements into a structure from the Materials Project or the Crystallography Open Database and relaxing it with the learned potential PET-OMat"}, "ground_state": {"method": "r²SCAN+rVV10", "program": "dft", "energy_above_hull_meV_per_atom": 7, "magnetic_order": "none"}, "notes_on_the_results": {"notes": ["Of the 5.18 that the ions add to the mean permittivity, 2.61 comes from the vibration at 123 cm⁻¹ (kinetic energy 77% Ca and 23% Te), 0.86 from that at 289 cm⁻¹ (90% Al) and 0.56 from that at 310 cm⁻¹ (85% Al and 15% Te). The lowest vibration that adds 0.1 or more is at 73 cm⁻¹ (89% Te and 11% Al), and adds 0.17. The polar vibrations' mean frequency, weighted by what each adds and taken over inverse squares, is 127 cm⁻¹.", "The lowest optical vibration's kinetic energy is 100% Te, and the highest one's 93% Al.", "The structure's symmetry forbids piezoelectricity."]}, "run_times": {"this_property": ["r²SCAN+rVV10 finite-difference Γ-point phonons with their ground state (14 atoms, 36 k-points): 48 s on 16 vCPUs (AMD EPYC).", "r²SCAN DFPT permittivity and Born charges with their ground state (14 atoms, 36 k-points, further k-points of its own for the field's response): 37 s on 16 vCPUs (AMD EPYC).", "Together these used 23 vCPU-minutes."]}}